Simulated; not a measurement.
{"series": "K through openings in monolayer h-BN", "what_changes": "the opening", "about": "These values are gathered from the members' own records, and the series may have further members that aren't given here. A pair of members is compared in the methods that have both. The methods disagree on it if two put it in opposite orders, each by more than any stated margin, and it's otherwise too close to tell if one is within that margin. Signs are counted likewise. A percentage is null where the mean size is within the margin. Agreement between methods doesn't show that they're right.", "quantities": [{"quantity": "the barrier for one neutral atom to pass through, from where it lands on the upper face (0 where it falls into the opening; a low one can hide a deep trap, as it leaves out the energy to get away), in eV", "methods_and_checks": ["Plane-wave PAW DFT in our DFT code, on a neutral, free-standing sheet. r²SCAN+rVV10 (in TaS₂ and NbS₂, rev-vdW-DF2) relaxed the minima and paths, which the learned potential PET-MAD-S 1.6 proposed, and the other functionals are single points at its structures. The barriers are unchecked, as we found no measured one for a metal's passage through a known opening. Against related measurements, mostly on supported sheets or bulk crystals, r²SCAN+rVV10 missed two of our marks. Taking a top under the free atom's energy plus 0.3 eV as passable, it gave 4 of 5 reported outcomes (3 of them inferred with DFT's help), but not the only one that was blocked, Au at bilayer silica. For K on graphene it gave a binding 46% (0.46 eV) stronger, and a height just over 7% lower, than those on graphite, against marks of 25% and 7%. It met our marks on 6 bond lengths in graphene's holes (1.2% off on average; 4 are EXAFS fits of N-doped carbon powders) and on adatoms' sites and magnetism (5 of 6 right, but not Co's site). The search can miss a lower path or minimum. A second one, with other random starts and twice the effort, moved 5 of 58 random cases' barriers by over 0.1 eV: one down by 0.4 eV (53%), and four up by 8 to 14%. Another learned potential led DFT to a barrier over 0.1 eV lower in 2 of 27 (by 4 to 5%), and to such a deeper minimum in 1 of 28 (by 7% of its binding). Cells about twice as large moved 10 barriers by 0.05 eV on average (1.5% of their mean, but 45% of the smallest), and their binding energies by up to 7%, though the cases that depend most on the k-mesh weren't among them. In 4 cases VASP, on the same structures, differed by up to 0.02 eV in the barrier (at most 8%) and up to 0.13 eV in the binding energy (29% of that one)."], "members": [{"member": "a 21.8° tilt boundary of pentagons and heptagons, with B–B bonds", "r²SCAN+rVV10": 8.29, "HSE06+rVV10": 8.51, "rev-vdW-DF2": 8.21, "RPBE": 8.12}, {"member": "a 21.8° tilt boundary of pentagons and heptagons, with N–N bonds", "r²SCAN+rVV10": 7.2, "HSE06+rVV10": 7.77, "rev-vdW-DF2": 7.15, "RPBE": 6.77}, {"member": "no defect", "r²SCAN+rVV10": 11.08, "HSE06+rVV10": 11.56, "rev-vdW-DF2": 10.82, "RPBE": 10.42}, {"member": "a single B vacancy", "r²SCAN+rVV10": 5.72, "HSE06+rVV10": 5.82, "rev-vdW-DF2": 5.43, "RPBE": 5.44}, {"member": "a single B vacancy whose 3 rim atoms are replaced by O", "r²SCAN+rVV10": 6.26, "HSE06+rVV10": 6.41, "rev-vdW-DF2": 6.18, "RPBE": 6.22}, {"member": "a single N vacancy", "r²SCAN+rVV10": 7.66, "HSE06+rVV10": 7.72, "rev-vdW-DF2": 7.53, "RPBE": 7.67}, {"member": "a divacancy", "r²SCAN+rVV10": 4.84, "HSE06+rVV10": 4.93, "rev-vdW-DF2": 4.64, "RPBE": 4.78}, {"member": "a four-atom hole (one B and its three neighbours)", "r²SCAN+rVV10": 2.63, "HSE06+rVV10": 2.52, "rev-vdW-DF2": 2.65, "RPBE": 3.01}, {"member": "a four-atom hole (one N and its three neighbours)", "note": "In r²SCAN+rVV10 the opening holds the atom 4.5 eV more tightly than the perfect sheet does, so getting away costs more than passing.", "r²SCAN+rVV10": 0.42, "HSE06+rVV10": 0.43, "rev-vdW-DF2": 0.55, "RPBE": 0.71}, {"member": "a four-atom hole (one N and its three neighbours) whose 6 rim atoms are replaced by O", "note": "In r²SCAN+rVV10 the opening holds the atom 0.8 eV more tightly than the perfect sheet does, so getting away costs more than passing.", "r²SCAN+rVV10": 0.17, "HSE06+rVV10": 0.15, "rev-vdW-DF2": 0.19, "RPBE": 0.38}, {"member": "a four-atom hole (one N and its three neighbours) whose 6 rim atoms each carry one H", "r²SCAN+rVV10": 1.62, "HSE06+rVV10": 1.75, "rev-vdW-DF2": 1.6, "RPBE": 1.71}, {"member": "a six-atom hole (one ring)", "note": "In r²SCAN+rVV10 the opening holds the atom 3.2 eV more tightly than the perfect sheet does, so getting away costs more than passing. The program couldn't confirm that the top is a first-order saddle.", "r²SCAN+rVV10": 0.0, "HSE06+rVV10": 0.0, "rev-vdW-DF2": 0.0, "RPBE": 0.0}, {"member": "a six-atom hole (one ring) whose 6 rim atoms each carry one H", "r²SCAN+rVV10": 1.63, "HSE06+rVV10": 1.84, "rev-vdW-DF2": 1.7, "RPBE": 1.65}], "agreement": {"margin": 0.1, "all methods": {"on_each_member's_sign": {"agree": 12, "disagree": 0, "too_close_to_tell": 1}, "on_each_pair's_order": {"agree": 76, "disagree": 0, "too_close_to_tell": 2}}, "HSE06+rVV10 against r²SCAN+rVV10": {"on_each_member's_sign": {"agree": 12, "disagree": 0, "too_close_to_tell": 1}, "on_each_pair's_order": {"agree": 76, "disagree": 0, "too_close_to_tell": 2}, "mean_difference": 0.145, "mean_absolute_difference_as_percent_of_the_mean_size": 3.7, "mean_absolute_difference_in_changes_between_members_as_percent_of_their_mean_size": 5.0}, "rev-vdW-DF2 against r²SCAN+rVV10": {"on_each_member's_sign": {"agree": 12, "disagree": 0, "too_close_to_tell": 1}, "on_each_pair's_order": {"agree": 77, "disagree": 0, "too_close_to_tell": 1}, "mean_difference": -0.0669, "mean_absolute_difference_as_percent_of_the_mean_size": 2.3, "mean_absolute_difference_in_changes_between_members_as_percent_of_their_mean_size": 3.5}, "RPBE against r²SCAN+rVV10": {"on_each_member's_sign": {"agree": 12, "disagree": 0, "too_close_to_tell": 1}, "on_each_pair's_order": {"agree": 77, "disagree": 0, "too_close_to_tell": 1}, "mean_difference": -0.0492, "mean_absolute_difference_as_percent_of_the_mean_size": 4.6, "mean_absolute_difference_in_changes_between_members_as_percent_of_their_mean_size": 7.7}}}, {"quantity": "the atom's binding energy in the deepest minimum that was found at the opening with the sheet's atoms in their places, from the free atom (positive where it binds), in eV", "methods_and_checks": ["Plane-wave PAW DFT in our DFT code, on a neutral, free-standing sheet. r²SCAN+rVV10 (in TaS₂ and NbS₂, rev-vdW-DF2) relaxed the minima and paths, which the learned potential PET-MAD-S 1.6 proposed, and the other functionals are single points at its structures. The barriers are unchecked, as we found no measured one for a metal's passage through a known opening. Against related measurements, mostly on supported sheets or bulk crystals, r²SCAN+rVV10 missed two of our marks. Taking a top under the free atom's energy plus 0.3 eV as passable, it gave 4 of 5 reported outcomes (3 of them inferred with DFT's help), but not the only one that was blocked, Au at bilayer silica. For K on graphene it gave a binding 46% (0.46 eV) stronger, and a height just over 7% lower, than those on graphite, against marks of 25% and 7%. It met our marks on 6 bond lengths in graphene's holes (1.2% off on average; 4 are EXAFS fits of N-doped carbon powders) and on adatoms' sites and magnetism (5 of 6 right, but not Co's site). The search can miss a lower path or minimum. A second one, with other random starts and twice the effort, moved 5 of 58 random cases' barriers by over 0.1 eV: one down by 0.4 eV (53%), and four up by 8 to 14%. Another learned potential led DFT to a barrier over 0.1 eV lower in 2 of 27 (by 4 to 5%), and to such a deeper minimum in 1 of 28 (by 7% of its binding). Cells about twice as large moved 10 barriers by 0.05 eV on average (1.5% of their mean, but 45% of the smallest), and their binding energies by up to 7%, though the cases that depend most on the k-mesh weren't among them. In 4 cases VASP, on the same structures, differed by up to 0.02 eV in the barrier (at most 8%) and up to 0.13 eV in the binding energy (29% of that one)."], "members": [{"member": "a 21.8° tilt boundary of pentagons and heptagons, with B–B bonds", "r²SCAN+rVV10": 0.49, "HSE06+rVV10": 0.39, "rev-vdW-DF2": 0.49, "RPBE": 0.2}, {"member": "a 21.8° tilt boundary of pentagons and heptagons, with N–N bonds", "r²SCAN+rVV10": 0.41, "HSE06+rVV10": -0.03, "rev-vdW-DF2": 0.24, "RPBE": 0.13}, {"member": "no defect", "r²SCAN+rVV10": 0.19, "HSE06+rVV10": 0.19, "rev-vdW-DF2": 0.22, "RPBE": -0.08}, {"member": "a single B vacancy", "r²SCAN+rVV10": 4.22, "HSE06+rVV10": 4.17, "rev-vdW-DF2": 4.18, "RPBE": 3.76}, {"member": "a single B vacancy whose 3 rim atoms are replaced by O", "r²SCAN+rVV10": 0.49, "HSE06+rVV10": 0.45, "rev-vdW-DF2": 0.49, "RPBE": 0.04}, {"member": "a single N vacancy", "r²SCAN+rVV10": 1.19, "HSE06+rVV10": 1.16, "rev-vdW-DF2": 1.25, "RPBE": 1.02}, {"member": "a divacancy", "r²SCAN+rVV10": 3.82, "HSE06+rVV10": 3.76, "rev-vdW-DF2": 3.69, "RPBE": 3.32}, {"member": "a four-atom hole (one B and its three neighbours)", "r²SCAN+rVV10": 0.89, "HSE06+rVV10": 0.72, "rev-vdW-DF2": 0.72, "RPBE": 0.39}, {"member": "a four-atom hole (one N and its three neighbours)", "r²SCAN+rVV10": 4.65, "HSE06+rVV10": 4.16, "rev-vdW-DF2": 3.54, "RPBE": 2.79}, {"member": "a four-atom hole (one N and its three neighbours) whose 6 rim atoms are replaced by O", "r²SCAN+rVV10": 1.03, "HSE06+rVV10": 0.97, "rev-vdW-DF2": 1.03, "RPBE": 0.37}, {"member": "a four-atom hole (one N and its three neighbours) whose 6 rim atoms each carry one H", "r²SCAN+rVV10": 0.27, "HSE06+rVV10": 0.25, "rev-vdW-DF2": 0.29, "RPBE": -0.04}, {"member": "a six-atom hole (one ring)", "note": "The program couldn't confirm that the top is a first-order saddle.", "r²SCAN+rVV10": 3.37, "HSE06+rVV10": 3.26, "rev-vdW-DF2": 3.0, "RPBE": 2.65}, {"member": "a six-atom hole (one ring) whose 6 rim atoms each carry one H", "r²SCAN+rVV10": 0.23, "HSE06+rVV10": 0.2, "rev-vdW-DF2": 0.24, "RPBE": -0.05}], "agreement": {"margin": 0.1, "all methods": {"on_each_member's_sign": {"agree": 8, "disagree": 0, "too_close_to_tell": 5}, "on_each_pair's_order": {"agree": 64, "disagree": 5, "too_close_to_tell": 9}}, "HSE06+rVV10 against r²SCAN+rVV10": {"on_each_member's_sign": {"agree": 12, "disagree": 0, "too_close_to_tell": 1}, "on_each_pair's_order": {"agree": 68, "disagree": 3, "too_close_to_tell": 7}, "mean_difference": -0.123, "mean_absolute_difference_as_percent_of_the_mean_size": 7.5, "mean_absolute_difference_in_changes_between_members_as_percent_of_their_mean_size": 8.3}, "rev-vdW-DF2 against r²SCAN+rVV10": {"on_each_member's_sign": {"agree": 13, "disagree": 0}, "on_each_pair's_order": {"agree": 67, "disagree": 2, "too_close_to_tell": 9}, "mean_difference": -0.144, "mean_absolute_difference_as_percent_of_the_mean_size": 9.9, "mean_absolute_difference_in_changes_between_members_as_percent_of_their_mean_size": 14.8}, "RPBE against r²SCAN+rVV10": {"on_each_member's_sign": {"agree": 9, "disagree": 0, "too_close_to_tell": 4}, "on_each_pair's_order": {"agree": 67, "disagree": 2, "too_close_to_tell": 9}, "mean_difference": -0.519, "mean_absolute_difference_as_percent_of_the_mean_size": 31.8, "mean_absolute_difference_in_changes_between_members_as_percent_of_their_mean_size": 21.1}}}]}